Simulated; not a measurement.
{"formula": "SrPd3AuIn", "space_group": "P-6m2", "property": "orbital make-up of the electronic states", "method": {"name": "r²SCAN, with Löwdin's projections of the states", "program": "our DFT code", "known_error": "In our tests on 61 crystals, our DFT code and VASP agreed within 0.05 eV on a centre and 1 point on a share nine times in ten, but another choice of orbitals often changes a share by 10 to 60% of itself, and typically moves a centre by 0.1 eV, or by 0.3 for an early metal's d and 0.7 for a metal's p."}, "notes": ["Our DFT code projects the states on free atoms' orbitals, made orthogonal by Löwdin's method, and our own script averages over energy, so counts and shares are approximate.", "A shell's centre is the mean energy of the middle 80% of its filled states, over all its element's atoms, and its marks are the means around their 10% and 90% points. Its count includes its share of the bonds, so a formally empty shell has one too.", "Energies are from the Fermi level, and states are counted down to −12 eV, or −17 for In 5s and In 5p. A shell may have gaps between its marks, so its centre is a mean and needn't be a level. Weight in a distant band can pull a mark far out, and the centre too.", "Densities of states are of both spins, and are converged to about 5%, except beside narrow peaks and in dips. Those at the Fermi level are averaged over about 0.1 eV, so beside a steep edge they take in its tail.", "The rest of the states lies in shells that aren't named, such as most elements' outer s, or in no orbital, as between the atoms. Most metals' empty p shells aren't projected on, so their neighbours' counts and shares take in part of that weight.", "The empty d shell of Sr is projected on for the shares, and not for the counts.", "The d shell of Sr is wide enough to take in part of the neighbours' states, so its weight at the Fermi level can be too high.", "These states are calculated without spin–orbit coupling, which would split Au 5d and In 5p."], "values": {"filled_shells": {"Pd 4d": {"electrons_per_atom": 9.4, "centre_eV": -2.61, "lower_mark_eV": -4.6, "upper_mark_eV": -1.3}, "Au 5d": {"electrons_per_atom": 9.7, "centre_eV": -4.55, "lower_mark_eV": -5.5, "upper_mark_eV": -2.1}, "In 5s": {"electrons_per_atom": 1.3, "centre_eV": -5.95, "lower_mark_eV": -7.6, "upper_mark_eV": -1.3}, "In 5p": {"electrons_per_atom": 2.1, "centre_eV": -3.19, "lower_mark_eV": -5.5, "upper_mark_eV": -0.5}}, "states_at_the_fermi_level_per_eV_per_atom": 0.33, "mean_states_per_eV_per_atom_in_ranges_from_the_fermi_level": {"−1.5 to 0 eV": 0.57, "−0.3 to 0 eV": 0.32, "0 to 0.3 eV": 0.36, "0 to 1.5 eV": 0.36}, "shares_at_the_fermi_level_percent": {"Pd 4d": 27, "In 5p": 24, "Sr 4d": 13, "Au 5d": 4, "In 5s": 3, "the rest": 29}, "states_at_the_fermi_level_per_eV_per_atom_of_its_element": {"Sr 4d": 0.25, "Pd 4d": 0.18, "Au 5d": 0.083, "In 5s": 0.063, "In 5p": 0.49}}, "structure": {"cell": {"a": 5.727, "c": 4.316}, "sites": [["Sr", "1a", 0, 0, 0], ["Pd", "3k", 0.5001, 0.4999, 0.5], ["Au", "1c", "1/3", "2/3", 0], ["In", "1e", "2/3", "1/3", 0]], "relaxed_in": "r²SCAN", "starting_structure": "a calculated one from the Open Quantum Materials Database"}, "ground_state": {"method": "r²SCAN", "program": "our DFT code", "energy_above_hull_meV_per_atom": 31, "magnetic_order": "none"}, "notes_on_the_results": {"notes": ["Within 1.5 eV of the Fermi level the density of states, per eV and atom and averaged over about 0.1 eV, is highest (1.53) at the lower end of that range. Within 1.5 eV of the Fermi level it is lowest (0.28) at +0.85 eV."]}, "run_times": {"this_property": ["Our DFT code, r²SCAN single point with density of states, 2 runs (6 atoms, 392 k-points, 2,535-point k-mesh for the density of states): 46 to 48 s each on 4 vCPUs (AMD EPYC).", "Of these, the runs added for the analysis of the shells (methods run: r²SCAN) used 3.2 vCPU-minutes.", "Of these, the runs added for the analysis of the Fermi level (methods run: r²SCAN) used 3.1 vCPU-minutes.", "A calculation may also rest on runs that weren't added for it."]}}